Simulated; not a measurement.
{"formula": "BiNiF6", "space_group": "P312", "property": "magnetic ordering temperature, exchange couplings and magnons", "method": {"name": "r²SCAN linear response, with a classical Monte Carlo", "program": "The DFT code and UppASD 6.0.2"}, "notes": ["The spins are turned slightly, with all the electrons free to relax, and the energy is mapped on E = −Σ J e·e over pairs of unit vectors, so a positive J favours parallel spins.", "The response leaves out the U with which the crystal was relaxed.", "The Curie–Weiss temperature is much rougher than an ordering temperature, and can have the wrong sign where couplings compete.", "A coupling's neighbours are the number of such pairs that an atom of its first site has, on average.", "The values leave out spin–orbit coupling.", "The remaining notes are on the crystal's structure and ground state.", "r²SCAN+U can choose the wrong magnetic order, or give one to a crystal that really has none."], "caution": "Some of these results are doubtful; see the notes after them.", "structure": {"cell": {"a": 5.097, "c": 4.902}, "sites": [["Bi", "1a", 0, 0, 0], ["Ni", "1d", "1/3", "2/3", 0.5], ["F", "6l", 0.0245, 0.3524, 0.2611]], "relaxed_in": "r²SCAN+U (U = 2.4 eV on Ni)", "starting_structure": "a calculated one from the Alexandria database"}, "values": {"curie_temperature_K": 244, "mean_field_temperature_K": 296, "curie_weiss_temperature_K": 296, "model_keeps_the_order": true, "magnon_bandwidth_meV": 171, "spin_wave_stiffness_meV_Å2": 736, "exchange_stiffness_pJ_per_m": 3.2, "mean_spins_with_what_they_induce_μB": {"Ni": 1.2}, "chief_couplings": [{"pair": "Ni–Ni", "distance_Å": 4.9, "neighbours": 2, "J_meV": 10.4}, {"pair": "Ni–Ni", "distance_Å": 5.1, "neighbours": 6, "J_meV": 4.9}, {"pair": "Ni–Ni", "distance_Å": 7.07, "neighbours": 6, "J_meV": 2.5}, {"pair": "Ni–Ni", "distance_Å": 7.07, "neighbours": 6, "J_meV": 1.1}, {"pair": "Ni–Ni", "distance_Å": 8.83, "neighbours": 6, "J_meV": 0.21}, {"pair": "Ni–Ni", "distance_Å": 11.05, "neighbours": 6, "J_meV": 0.23}, {"pair": "Ni–Ni", "distance_Å": 11.05, "neighbours": 6, "J_meV": 0.11}]}, "ground_state": {"method": "r²SCAN+U", "program": "dft", "energy_above_hull_meV_per_atom": 42, "magnetic_order": "ferromagnetic"}, "notes_on_the_results": {"notes": ["An oxide or a halide without a gap is often a false metal, whose couplings can be far from the real crystal's.", "In this calculation it is a metal. The moment on Bi (0.13 μB) counts as induced, and not as a spin. Induced moments are by Hirshfeld's partitioning.", "All of one atom's couplings add up to: Ni +76.4 meV. The model fades them out between 12 and 24 Å, and each sum is of the faded ones, though the chief couplings are given whole.", "In the model this order is stable against every small turn, so no spiral, canting or other order lies lower.", "The magnons are from linear spin-wave theory without anisotropy. Their stiffness is the geometric mean of three principal values that run from 610 to 1100 meV Å². The higher magnons would be broadened by the electrons' spin flips.", "The response is on a k-mesh of 1,000 points, with a smearing of 0.1 eV.", "A metal's distant couplings converge slowly. In our test on 142 metals of up to 16 atoms, by the force theorem, a k-mesh 1.5 times as fine, with the couplings faded out by 36 Å, changed the mean-field temperature by a median 1%. It changed those stiffnesses and magnon speeds that we would give as values by a median 3%, and one in ten by over 14%, and it reversed the order's stability against small turns in 9 of the metals.", "The remaining notes are on the crystal's structure and ground state.", "The crystal comes out as a metal with its U, which suits insulators: a U favours moments, and an order of charges or orbitals that would open a gap can be missed."]}, "run_times": {"this_property": ["r²SCAN single point (8 atoms, 150 k-points, spin-polarised, light settings): 8 s on 4 vCPUs (AMD EPYC).", "r²SCAN single point with exchange couplings (8 atoms, 10×10×10 k-mesh, spin-polarised): 9.1 min on 4 vCPUs (Intel Xeon).", "UppASD, classical Heisenberg Monte Carlo temperature scan with the model's ground state and spin waves (1 spin and 274 couplings per cell, supercells of some thousands of spins): 5.8 min on 2 vCPUs (AMD EPYC).", "Together these used 48 vCPU-minutes."]}}